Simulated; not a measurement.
{"material": "amorphous Hf₃₃Al₂₉La₂₅Zr₁₃ oxide", "family": "amorphous high-κ oxides", "design": {"base": "Hf", "second": "Al", "second_percent": 29, "third": "Zr", "third_percent": 13, "fourth": "La", "fourth_percent": 25, "nitrogen": 0}, "nominal_atomic_percent": {"Al": 10.62, "Hf": 12.09, "La": 9.16, "O": 63.37, "Zr": 4.76}, "method": "One cell of this glass, which learned potentials quenched from the melt and DFT then relaxed. One cell's values scatter about the glass's. Springs kept the hot anions from pairing. So fast a quench leaves more disorder than a real glass has, and the composition may really crystallise or unmix. VASP then calculated the cells in r²SCAN+rVV10 at one k-point, without spin. A learned potential proposes how the ions follow a strain or a field, and directions in which it slides are pinned. That can leave one cell's modulus a fifth too high. The moduli are Voigt's averages, an upper bound. Neighbours are counted within 1.32 times the cation's usual distance to its three nearest anions, and their means are over the cations. The mean bond length averages each kind of bond's median. The formation energy is from the elements' crystals and molecules, with no correction. The electrons' responses are plain r²SCAN's. The spectrum is of independent electrons on a finer mesh, with the empty bands raised by HSE06's shift. Tauc's line is fitted where α is 30,000 to 200,000 per cm, and no gap is given where it ends well below the cells' lowest transitions. The index is at 633 nm, from ε∞ in a finite field, with that spectrum's dispersion.", "check_against_measurements": {"summary": "Against measurements on dense films and bulk glasses of oxides and oxynitrides, this method's mean error, and its root-mean-square error in a change, were: density 1% low and 5% (45 cases); Young's modulus 18% low and 21% (29 cases); index 1% high and 3% (34 cases); dielectric constant κ 3% low and 37% (76 cases); Tauc gap 13% low and 23% (31 cases, and 1 with no value). Over amorphous materials of all sorts, they were 1% high and 2% for 50 bond lengths, and 1% high and 13% for 53 coordination numbers. No formation energy or thermal conductivity was compared.", "properties": {"density": {"bar": "met", "least_change_taken_as_resolved": "12%"}, "Young's modulus": {"bar": "missed, with an error in a change of 21% (23% among films), against a bar of 11% and 64% for predicting no change", "least_change_taken_as_resolved": "26%"}, "refractive index": {"bar": "missed, with an error in a change of 4.1% among films, against a bar of 3.5% and 19% for predicting no change", "least_change_taken_as_resolved": "7%"}, "dielectric constant κ": {"bar": "missed, with an error in a change of 37% (45% among films), against a bar of 15% and 90% for predicting no change", "least_change_taken_as_resolved": "57%"}, "Tauc gap": {"bar": "missed, with an error in a change of 23%, against a bar of 9% and 39% for predicting no change", "least_change_taken_as_resolved": "26%"}, "mean bond length": {"bar": "missed, with an error in a change of 2.7% among films, against a bar of 2% and 22% for predicting no change", "least_change_taken_as_resolved": "4%"}, "mean coordination number": {"bar": "missed, with an error in a change of 13% (15% among films), against a bar of 10% and 69% for predicting no change", "least_change_taken_as_resolved": "17%"}}}, "atoms_in_the_cell": {"Al": 10, "Hf": 12, "La": 10, "O": 62, "Zr": 4}, "density_g_per_cm3": 6.484, "youngs_modulus_gpa": 104.972, "mean_coordination": 5.972, "mean_bond_length_angstrom": 2.189, "formation_energy_ev_per_atom": -3.599, "static_dielectric_constant": 17.667, "refractive_index": 1.976, "tauc_gap_ev": 5.572, "bulk_modulus_gpa": 87.383, "shear_modulus_gpa": 40.38, "electronic_dielectric_constant": 3.803, "hse06_gap_between_levels_at_gamma_ev": 5.493, "failures": [], "structure_from_the_learned_potential": {"cubic_cell_side_angstrom": 10.979, "positions_angstrom": {"Al": [[3.127, 0.838, 8.801], [7.214, 1.972, 1.806], [3.386, 3.528, 8.675], [7.297, 5.464, 5.269], [4.839, 7.248, 5.436], [1.276, 6.072, 9.453], [3.847, 9.792, 5.507], [10.397, 2.514, 4.699], [1.296, 4.73, 0.673], [7.986, 10.243, 1.687]], "Hf": [[10.87, 5.226, 3.679], [3.921, 2.451, 0.909], [7.004, 7.474, 8.114], [4.34, 9.106, 8.381], [10.077, 5.636, 6.742], [6.972, 7.741, 0.432], [6.934, 0.45, 4.92], [10.074, 8.249, 8.83], [10.014, 10.76, 5.955], [10.212, 7.332, 1.249], [6.672, 5.089, 1.869], [6.083, 4.41, 8.302]], "La": [[4.781, 10.232, 2.332], [6.693, 0.313, 9.647], [9.149, 4.176, 10.285], [1.908, 9.237, 0.012], [2.374, 4.873, 6.039], [0.413, 1.586, 1.713], [1.183, 8.34, 4.107], [3.824, 6.476, 2.469], [5.156, 3.197, 4.893], [8.282, 8.213, 4.184]], "O": [[6.491, 1.669, 6.448], [3.939, 8.316, 6.532], [8.975, 1.68, 5.393], [8.988, 5.658, 4.992], [7.148, 2.794, 8.995], [2.284, 10.296, 4.925], [8.346, 6.174, 0.737], [4.852, 3.991, 2.013], [10.521, 1.913, 10.574], [4.456, 3.772, 7.208], [8.782, 0.78, 8.249], [0.4, 1.083, 4.522], [4.698, 4.337, 9.778], [1.822, 5.672, 3.438], [9.504, 3.982, 7.804], [10.373, 3.227, 3.099], [7.441, 5.664, 9.102], [1.991, 3.258, 1.259], [8.202, 8.222, 9.664], [5.768, 1.446, 0.877], [6.704, 1.886, 3.494], [8.876, 7.256, 7.276], [6.638, 9.81, 0.607], [2.908, 7.877, 9.253], [2.509, 5.951, 0.186], [10.411, 9.855, 10.143], [8.564, 0.861, 1.45], [10.896, 5.366, 1.562], [5.216, 6.369, 7.957], [3.673, 8.528, 1.368], [4.265, 8.38, 4.133], [0.452, 4.634, 10.111], [2.849, 2.703, 5.024], [6.597, 7.055, 5.738], [8.122, 10.086, 5.792], [5.015, 10.905, 4.796], [1.709, 0.11, 9.529], [2.498, 2.22, 7.755], [0.241, 6.6, 8.108], [0.532, 6.416, 5.501], [6.248, 9.378, 7.839], [4.242, 5.688, 4.933], [0.059, 3.956, 5.509], [5.552, 7.988, 9.83], [5.485, 6.179, 0.55], [10.581, 9.606, 7.505], [10.311, 9.467, 4.518], [7.185, 10.142, 3.244], [3.048, 0.817, 1.654], [7.057, 4.241, 6.47], [2.566, 5.154, 8.557], [0.678, 8.654, 1.839], [10.136, 7.067, 3.247], [3.547, 2.207, 9.938], [0.26, 7.377, 10.405], [7.717, 3.534, 1.186], [3.431, 10.786, 7.201], [6.605, 7.2, 2.46], [4.415, 10.731, 9.564], [0.27, 1.075, 7.074], [8.744, 8.691, 1.545], [6.678, 4.793, 3.82]], "Zr": [[4.206, 6.33, 9.889], [10.75, 0.548, 9.115], [8.245, 2.438, 7.247], [2.021, 1.152, 5.966]]}}, "structure_relaxed_by_dft": {"cubic_cell_side_angstrom": 10.972, "positions_angstrom": {"Al": [[3.116, 0.827, 8.79], [7.204, 1.976, 1.791], [3.381, 3.509, 8.672], [7.299, 5.459, 5.276], [4.835, 7.247, 5.426], [1.296, 6.111, 9.429], [3.841, 9.793, 5.519], [10.38, 2.508, 4.691], [1.297, 4.758, 0.676], [7.969, 10.224, 1.675]], "Hf": [[10.864, 5.221, 3.677], [3.944, 2.486, 0.888], [7.003, 7.457, 8.103], [4.331, 9.087, 8.387], [10.071, 5.641, 6.737], [6.952, 7.735, 0.417], [6.945, 0.447, 4.913], [10.059, 8.251, 8.826], [10.006, 10.745, 5.966], [10.189, 7.32, 1.249], [6.69, 5.095, 1.873], [6.081, 4.396, 8.316]], "La": [[4.756, 10.25, 2.349], [6.703, 0.294, 9.631], [9.171, 4.172, 10.297], [1.907, 9.21, 0.007], [2.371, 4.854, 6.053], [0.489, 1.595, 1.726], [1.197, 8.326, 4.089], [3.827, 6.47, 2.467], [5.165, 3.198, 4.891], [8.278, 8.208, 4.183]], "O": [[6.493, 1.679, 6.436], [3.957, 8.313, 6.532], [8.963, 1.669, 5.383], [8.985, 5.68, 4.992], [7.153, 2.773, 8.998], [2.285, 10.293, 4.91], [8.346, 6.171, 0.74], [4.865, 3.999, 2.012], [10.516, 1.928, 10.572], [4.461, 3.755, 7.22], [8.779, 0.756, 8.225], [0.388, 1.077, 4.534], [4.691, 4.311, 9.802], [1.813, 5.697, 3.386], [9.493, 3.988, 7.803], [10.386, 3.223, 3.091], [7.443, 5.663, 9.109], [2.015, 3.291, 1.245], [8.182, 8.225, 9.66], [5.754, 1.456, 0.865], [6.693, 1.881, 3.48], [8.872, 7.256, 7.275], [6.607, 9.791, 0.612], [2.868, 7.835, 9.231], [2.516, 5.977, 0.208], [10.376, 9.848, 10.138], [8.518, 0.85, 1.402], [10.867, 5.351, 1.549], [5.223, 6.341, 7.964], [3.671, 8.539, 1.364], [4.235, 8.375, 4.13], [0.479, 4.666, 10.097], [2.845, 2.712, 5.015], [6.59, 7.048, 5.742], [8.112, 10.063, 5.794], [5.018, 10.897, 4.809], [1.705, 0.106, 9.537], [2.492, 2.212, 7.739], [0.24, 6.608, 8.093], [0.545, 6.397, 5.482], [6.243, 9.369, 7.86], [4.225, 5.686, 4.943], [0.038, 3.951, 5.502], [5.521, 7.975, 9.822], [5.498, 6.159, 0.539], [10.596, 9.598, 7.504], [10.311, 9.446, 4.532], [7.189, 10.142, 3.243], [3.051, 0.851, 1.654], [7.062, 4.246, 6.487], [2.583, 5.154, 8.553], [0.671, 8.646, 1.832], [10.122, 7.055, 3.239], [3.543, 2.191, 9.92], [0.249, 7.375, 10.398], [7.719, 3.533, 1.183], [3.413, 10.765, 7.195], [6.591, 7.193, 2.461], [4.403, 10.717, 9.552], [0.26, 1.085, 7.078], [8.723, 8.677, 1.534], [6.686, 4.786, 3.827]], "Zr": [[4.201, 6.31, 9.893], [10.74, 0.551, 9.116], [8.249, 2.438, 7.244], [2.01, 1.15, 5.954]]}}, "run_times": ["melt and quench on the learned potential PET-MAD-S 1.6 (with VASP's single points, to correct its pressure), 6 runs (98 to 104 atoms): 7,492 to 12,654 s each on 4 vCPUs (AMD EPYC).", "r²SCAN+rVV10 relaxation in VASP, 6 runs (98 to 104 atoms): 364 to 1,035 s each on 16 vCPUs (AMD EPYC, Intel Xeon).", "r²SCAN response to a field in VASP, 4 runs (98 to 101 atoms): 1,517 to 3,140 s each on 16 vCPUs (AMD EPYC, Intel Xeon).", "r²SCAN+rVV10 force constants in VASP, 4 runs (98 to 101 atoms): 647 to 1,019 s each on 16 vCPUs (AMD EPYC, Intel Xeon).", "r²SCAN+rVV10 elastic constants in VASP, 6 runs (98 to 104 atoms): 1,201 to 3,324 s each on 16 vCPUs (AMD EPYC, Intel Xeon).", "HSE06 levels in VASP, 4 runs (98 to 101 atoms): 217 to 338 s each on 16 vCPUs (AMD EPYC, Intel Xeon).", "r²SCAN optical spectrum in VASP, 4 runs (98 to 101 atoms): 736 to 1,213 s each on 16 vCPUs (AMD EPYC, Intel Xeon)."]}